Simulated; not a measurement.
{"formula": "Y2FeGe2", "space_group": "C2/m", "property": "orbital make-up of the electronic states", "method": {"name": "r²SCAN, with Löwdin's projections of the states", "program": "our DFT code", "known_error": "In our tests on 61 crystals, our DFT code and VASP agreed within 0.05 eV on a centre and 1 point on a share nine times in ten, but another choice of orbitals often changes a share by 10 to 60% of itself, and typically moves a centre by 0.1 eV, or by 0.3 for an early metal's d and 0.7 for a metal's p."}, "notes": ["Our DFT code projects the states on free atoms' orbitals, made orthogonal by Löwdin's method, and our own script averages over energy, so counts and shares are approximate.", "A shell's centre is the mean energy of the middle 80% of its filled states, over all its element's atoms, and its marks are the means around their 10% and 90% points. Its count includes its share of the bonds, so a formally empty shell has one too.", "Energies are from the Fermi level, and states are counted down to −12 eV, or −17 for Y 4d, Ge 4s and Ge 4p. A shell may have gaps between its marks, so its centre is a mean and needn't be a level. Weight in a distant band can pull a mark far out, and the centre too.", "Densities of states are of both spins, and are converged to about 5%, except beside narrow peaks and in dips. Those at the Fermi level are averaged over about 0.1 eV, so beside a steep edge they take in its tail.", "The rest of the states lies in shells that aren't named, such as most elements' outer s, or in no orbital, as between the atoms. Most metals' empty p shells aren't projected on, so their neighbours' counts and shares take in part of that weight.", "The d shell of Y is wide enough to take in part of the neighbours' states, so its weight in the filled states and at the Fermi level can be too high.", "The remaining notes are on the crystal's structure and ground state.", "r²SCAN puts the magnetic metals Cr, Fe and Co too low in energy beside many of their compounds, so one that has been made can seem unstable, most of all where that element is among its competing phases.", "r²SCAN can give a metal moments that are too large, or that the real one lacks, and can choose the wrong order."], "caution": "The crystal's structure or ground state is in some doubt; see the notes after the results.", "values": {"filled_shells": {"Y 4d": {"electrons_per_atom": 2.1, "centre_eV": -2.25, "lower_mark_eV": -7.2, "upper_mark_eV": -0.4}, "Fe 3d": {"electrons_per_atom": 6.7, "centre_eV": -2.59, "lower_mark_eV": -4.0, "upper_mark_eV": -0.6}, "Ge 4s": {"electrons_per_atom": 1.4, "centre_eV": -8.92, "lower_mark_eV": -10.2, "upper_mark_eV": -5.7}, "Ge 4p": {"electrons_per_atom": 3.1, "centre_eV": -2.8, "lower_mark_eV": -5.0, "upper_mark_eV": -1.1}}, "states_at_the_fermi_level_per_eV_per_atom": 0.48, "mean_states_per_eV_per_atom_in_ranges_from_the_fermi_level": {"−1.5 to 0 eV": 0.65, "−0.3 to 0 eV": 0.59, "0 to 0.3 eV": 0.57, "0 to 1.5 eV": 0.64}, "shares_at_the_fermi_level_percent": {"Y 4d": 48, "Fe 3d": 33, "Ge 4p": 12, "Ge 4s": 1, "the rest": 6}, "states_at_the_fermi_level_per_eV_per_atom_of_its_element": {"Y 4d": 0.58, "Fe 3d": 0.79, "Ge 4s": 0.012, "Ge 4p": 0.14}}, "structure": {"cell": {"a": 10.72, "b": 4.22, "c": 10.243, "beta": 118.34}, "sites": [["Y", "4i", 0.0021, 0, 0.3295], ["Y", "4i", 0.1862, 0, 0.1067], ["Fe", "4i", 0.2777, 0, 0.6353], ["Ge", "4i", 0.3477, 0, 0.4312], ["Ge", "4i", 0.4873, 0, 0.1232]], "relaxed_in": "r²SCAN", "starting_structure": "a calculated one from the Open Quantum Materials Database"}, "ground_state": {"method": "r²SCAN", "program": "our DFT code", "energy_above_hull_meV_per_atom": 56, "magnetic_order": "antiferromagnetic"}, "notes_on_the_results": {"notes": ["Within 1.5 eV of the Fermi level the density of states, per eV and atom and averaged over about 0.1 eV, is highest (0.92) at the lower end of that range. Within 1.5 eV of the Fermi level it is lowest (0.47) at +0.05 eV.", "The remaining notes are on the crystal's structure and ground state.", "In its magnetic order, a distortion shifts atoms by up to 0.04 Å, which is averaged out in the structure that is given."]}, "run_times": {"this_property": ["Our DFT code, r²SCAN single point with density of states (20 atoms, 140 k-points, 864-point k-mesh for the density of states, spin-polarised): 5.8 min on 16 vCPUs (AMD EPYC)."]}}